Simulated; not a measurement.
{"formula": "InAlN2", "space_group": "Pna2_1", "property": "point defect", "of": {"defect": "Tm on In's site"}, "method": {"name": "HSE06 supercell at one k-point, with the atoms held where r²SCAN left them after a search in PBEsol, and corrected for its size, with the 4f electrons of Tm held in the core, as many as Tm³⁺ has", "program": "VASP 6.6.1, with our DFT code for the band gap and the permittivities, and pydefect 0.10.1 for the correction", "known_error": "This sort of defect wasn't checked systematically, but donors' levels deeper than 0.1 eV were 0.3 eV from measured ones on average, and anion vacancies' 0.5 eV; any level at which the 4f shell of Tm gains or loses an electron is missing, and so is any charge that needs one; it binds localised holes less deeply than our study in r²SCAN, by up to 2 eV in the widest gaps."}, "notes": ["Charges from +2 to −2 were calculated, in a supercell of 64 atoms whose images lie 10.3 Å apart. There, at one mean-value k-point, away from Γ, VASP relaxed 15 defect structures with PBEsol, and then, with r²SCAN, the best at each charge that the defect held. A relaxation stops, often at its first step in the second functional, once it is predicted to gain under 4 meV more in the first or 8 meV in the second, and that gain is counted. One that runs out of steps may have up to 50 meV left. The size correction (after Kumagai and Oba) uses a static permittivity of 9.7 to 11.2 by axis.", "The 4f electrons of Tm are held in the core, so any band edge, level or trapping that they would bring is left out.", "An electron that might trap itself beside it wasn't sought. Only the nearest neighbours are listed, so longer bonds may be left out.", "The remaining notes are on the crystal's structure and ground state.", "The gap in r²SCAN is typically 20 to 30% too narrow, by our tests."], "caution": "Some of these results are doubtful; see the notes after them.", "structure": {"cell": {"a": 5.714, "b": 6.646, "c": 5.359}, "sites": [["In", "4a", 0.0908, 0.1235, 0], ["Al", "4a", 0.0761, 0.6256, 0.0028], ["N", "4a", 0.0596, 0.6032, 0.3545], ["N", "4a", 0.1042, 0.147, 0.4061]], "relaxed_in": "r²SCAN", "starting_structure": "a calculated one from the Materials Project"}, "values": {"host_band_gap_eV": 2.78, "stable_charges": [0], "transition_levels": []}, "ground_state": {"method": "r²SCAN", "program": "our DFT code", "energy_above_hull_meV_per_atom": 14, "magnetic_order": "none"}, "notes_on_the_results": {"notes": ["VASP then ran HSE06 on two of the defect's structures and on the perfect cell, with the atoms held. Those are the states that were stable in r²SCAN or might become so, and the hybrid hasn't tested any other charge. The valence-band top is the perfect cell's highest level, moved by r²SCAN's step from its k-point to the true top, and the gap of 2.8 eV is HSE06's by our DFT code.", "The defect is neutral at every Fermi level, with no level found in the gap. No positive state was found to be stable in the gap (though the crossing (+1/0) lies only 0.06 eV inside the valence band). No negative state was found to be stable in the gap.", "Counting from the valence-band top, the study from r²SCAN's energies, in the same gap, has (+1/0) at 0.08 eV. That study's energy at a charge of +1 isn't plain r²SCAN's, whose self-interaction tends to spread a carrier. The trapped hole's energy is taken from its orbital, as calculated in the same structure without that carrier.", "At a charge of 0, it has 4 N at 2.20 to 2.24 Å, where In had 4 N at 2.15 to 2.18 Å.", "HSE06 often makes so wide a gap too narrow, by a few tenths of an eV or, in the widest, by over 2 eV, so levels may lie further from one edge or both than is given, and one just inside the true gap may be missed."]}, "run_times": {"this_property": ["Our DFT code, r²SCAN single point (16 atoms, 48 k-points): 12 s on 4 vCPUs (Intel Xeon 6975P-C).", "Our DFT code, HSE06 single point with band energies (16 atoms, 54 k-points, bands at 2 k-points): 54 s on 16 vCPUs (AMD EPYC).", "Our DFT code, r²SCAN single point with band energies (16 atoms, 108 k-points, bands at 4 k-points): 10 s on 4 vCPUs (AMD EPYC 9R45).", "Our DFT code, r²SCAN DFPT Γ-point phonons, permittivity and Born charges with their ground state (16 atoms, 72 k-points, further k-points of its own for the field's response): 5 s on one H100 GPU.", "pydefect, finite-size charge corrections, 19 runs: 2 to 3 s each on 4 vCPUs, summing to 41 s.", "Its runs, timed or not, include those on the perfect crystal, and the semilocal search for the defect's structures."]}}